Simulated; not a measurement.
{"formula": "GeSi2Se6", "space_group": "C2/c", "property": "spin–orbit splittings at the band edges", "method": {"name": "r²SCAN with spin–orbit coupling", "program": "dft", "known_error": "In our tests on 11 semiconductors with no atom heavier than tellurium, r²SCAN's split-off energies were typically 5% under the measured ones (in Carrier and Wei, arXiv:cond-mat/0403409), while its gaps are usually too narrow, and its spin splittings have had only one test against measurement (Sakano et al., arXiv:1205.3005)."}, "notes": ["The bands, and so the gap, were made self-consistent with spin–orbit coupling, with no atom moved.", "The crystal has an inversion, which with time reversal keeps every level twofold, so no band's spins are split.", "Coordinates of k are in the reciprocal axes of the conventional cell.", "The remaining notes are on the crystal's structure and ground state.", "The gap in r²SCAN+rVV10 is typically 20 to 30% too narrow, by our tests."], "structure": {"cell": {"a": 13.067, "b": 13.271, "c": 6.034, "beta": 116.63}, "sites": [["Ge", "4e", 0, 0.2022, 0.25], ["Si", "8f", 0.2113, 0.4179, 0.3449], ["Se", "8f", 0.1038, 0.0911, 0.5918], ["Se", "8f", 0.1214, 0.2808, 0.1062], ["Se", "8f", 0.1524, 0.4294, 0.646]], "relaxed_in": "r²SCAN+rVV10", "starting_structure": "a calculated one from the Alexandria database"}, "values": {"r²SCAN_gap_without_the_coupling_eV": 1.51, "r²SCAN_gap_with_the_coupling_eV": 1.52, "valence_top_at": "zone-boundary point k = (0, 1, 0)", "conduction_bottom_at": "zone-boundary point k = (0, 1, 0)", "valence_spin_splitting_meV": 0, "valence_spin_splitting_coefficient_α_eV_Å": 0, "conduction_spin_splitting_meV": 0, "conduction_spin_splitting_coefficient_α_eV_Å": 0}, "ground_state": {"method": "r²SCAN+rVV10", "program": "dft", "energy_above_hull_meV_per_atom": 54, "magnetic_order": "none"}, "notes_on_the_results": {"notes": ["Without the coupling, neither edge is a threefold level that lies clear of the other bands, so no split-off energy is given."]}, "run_times": {"this_property": ["r²SCAN single point, 2 runs (18 atoms): 9 s (24 k-points) and 39 s (90 k-points) on 4 vCPUs.", "r²SCAN single point with band energies, 3 runs (18 atoms, 24 k-points): from 15 s (bands at 17 k-points) to 3.6 min (bands at 66 k-points) on 4 vCPUs, summing to 4.5 min.", "r²SCAN+SOC single point with band energies (18 atoms, 24 k-points, with a search for the band edges over many further k-points): 30 s on 16 vCPUs (AMD EPYC).", "Together these used 29 vCPU-minutes."]}}